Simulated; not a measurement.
{"formula": "Ti", "space_group": "P6_3/mmc", "property": "electric field gradients and quadrupole couplings", "method": {"name": "r²SCAN", "program": "dft", "known_error": "In our tests on 74 crystals, 83 quadrupole couplings of various elements lay typically 10% from the measured ones, and within 25% four times in five, though small ones can be far off."}, "notes": ["The gradients are for atoms at rest. Vzz is the tensor's principal value of largest size. A coupling is the size of eQVzz/h, for the isotope's tabulated quadrupole moment Q (Stone, IAEA, INDC(NDS)-0833, 2021).", "The remaining notes are on the crystal's structure and ground state.", "A real form can lie above another if it is made at high pressure or temperature. DFT can also misrank two forms, as r²SCAN puts rutile above anatase, and hcp Co above bcc."], "caution": "The crystal's structure or ground state is in some doubt; see the notes after the results.", "structure": {"cell": {"a": 2.936, "c": 4.638}, "sites": [["Ti", "2c", "1/3", "2/3", 0.25]], "relaxed_in": "r²SCAN", "starting_structure": "a measured one from the Crystallography Open Database"}, "values": {"sites": {"Ti": {"Vzz_1e21_V_per_m2": 2.03, "asymmetry": 0.0, "Vzz_axis": "along c", "isotope": "49Ti", "quadrupole_coupling_size_MHz": 12.2, "highest_NQR_line_MHz": 2.6}}}, "measured": ["The measured quadrupole coupling of its Ti atoms is 9.25 MHz, for ⁴⁹Ti, at room temperature, by nuclear magnetic resonance, on a powder (Bastow, Zeitschrift für Naturforschung A, 2000)."], "ground_state": {"method": "r²SCAN", "program": "dft", "energy_above_hull_meV_per_atom": 22, "magnetic_order": "none"}, "notes_on_the_results": {"notes": ["The remaining notes are on the crystal's structure and ground state.", "The crystal lies 22 meV per atom above another structure of this formula, one from the Materials Project in space group P6/mmm."]}, "run_times": {"this_property": ["r²SCAN single point with electric field gradients, 2 runs (2 atoms): 6 s (14,112 k-points) and 11 s (34,656 k-points) on 4 vCPUs (AMD EPYC)."]}}